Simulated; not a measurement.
{"formula": "TiPdCuSn", "space_group": "F-43m", "property": "Mössbauer parameters", "of": {"nucleus": "119Sn"}, "method": {"name": "r²SCAN", "program": "dft", "known_error": "In our tests its isomer shifts missed 27 measured ones by 0.12 mm/s on average, and its splittings were typically a quarter off, and too large for tin(II)."}, "notes": ["The parameters are for atoms at rest. Velocities are for the γ ray of 23.87 keV.", "The isomer shift is against CaSnO₃ or SnO₂, from the density at the nucleus by a straight line that is fitted to the measured shifts of 27 sites. How well it ranks similar crystals hasn't been tested.", "The values leave out spin–orbit coupling."], "values": {"sites": {"Sn": {"isomer_shift_mm_per_s": 1.28, "quadrupole_splitting_mm_per_s": 0}}}, "structure": {"cell": {"a": 6.33}, "sites": [["Ti", "4a", 0, 0, 0], ["Pd", "4c", 0.25, 0.25, 0.25], ["Cu", "4d", 0.75, 0.75, 0.75], ["Sn", "4b", 0.5, 0.5, 0.5]], "relaxed_in": "r²SCAN", "starting_structure": "a calculated one from the Open Quantum Materials Database"}, "ground_state": {"method": "r²SCAN", "program": "dft", "energy_above_hull_meV_per_atom": 116, "magnetic_order": "none"}, "notes_on_the_results": {"notes": ["By Löwdin's projections, Sn's valence shell holds 1.37 s and 3.37 p electrons. These counts move charge from anions to cations, so they compare only between sites with like neighbours, and to about 0.03 electron. In a few test crystals an s electron was worth about +3.6 mm/s of shift, and a p electron −0.4."]}, "run_times": {"this_property": ["r²SCAN single point with electric field gradients, 2 runs (4 atoms): 26 s (18×18×18 k-mesh) and 57 s (25×25×25 k-mesh) on 4 vCPUs (Intel Xeon).", "r²SCAN single point (4 atoms, 15×15×15 k-mesh): 23 s on 4 vCPUs (Intel Xeon).", "Together these used 7.1 vCPU-minutes."]}}